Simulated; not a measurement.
{"formula": "TiGeSe3", "space_group": "P-1", "property": "magnetic ground state among collinear orders", "method": {"name": "r²SCAN+rVV10", "program": "dft", "known_error": "On insulators without a U in our tests, it told rightly whether a magnet has a net moment or is an antiferromagnet in 124 of 135, missed measured ordered moments by 0.4 μB on average, and gave an order to 9 of 22 that really have none. Its competing phases and elements may have used any of our builds. Put on one zero, their energies agreed within 0.13 meV per atom in nine of ten, but about one magnetic run in fifty ended in another state."}, "notes": ["The moments are spins alone, and a site's is that within a sphere whose radius is about 0.4 of its atom's shortest bond.", "A label such as Se2 counts that element's sites, in the structure's order."], "caution": "Some of these results are doubtful; see the notes after them.", "values": {"magnetic_order": "antiferromagnetic", "kind_of_order_is_decided_in_this_method": false, "net_moment_μB_per_formula_unit": 0.0, "site_moments_μB": {"Ti": [0.65, -0.65], "Se2": [0.03, -0.03]}, "list_of_orders": [{"order": "the ground state's order (spins opposed in 1/3 of the Ti–Ti pairs at 3.68 Å and none at 6.47 Å)", "energy_meV_per_magnetic_atom": -46}, {"order": "spins opposed in 1/3 of the Ti–Ti pairs at 3.68 Å and all at 6.47 Å", "energy_meV_per_magnetic_atom": -45}, {"order": "spins opposed in 2/3 of the Ti–Ti pairs at 3.68 Å and all at 6.47 Å", "energy_meV_per_magnetic_atom": -33}, {"order": "spins opposed in 2/3 of the Ti–Ti pairs at 3.68 Å and none at 6.47 Å", "energy_meV_per_magnetic_atom": -33}, {"order": "spins opposed in all of the Ti–Ti pairs at 3.68 Å and none at 6.47 Å (0.5 μB on Ti)", "energy_meV_per_magnetic_atom": -15.0}, {"order": "parallel spins (0.3 μB on Ti)", "energy_meV_per_magnetic_atom": 0}]}, "structure": {"cell": {"a": 6.35, "b": 6.358, "c": 7.46, "alpha": 64.99, "beta": 89.96, "gamma": 60.91}, "sites": [["Ti", "2i", 0.1551, 0.1542, 0.4986], ["Ge", "2i", 0.4347, 0.6246, 0.3198], ["Se", "2i", 0.0494, 0.6684, 0.2477], ["Se", "2i", 0.2301, 0.6832, 0.7636], ["Se", "2i", 0.4176, 0.0331, 0.2474]], "relaxed_in": "r²SCAN+rVV10", "starting_structure": "a calculated one from the Alexandria database"}, "ground_state": {"method": "r²SCAN+rVV10", "program": "dft", "energy_above_hull_meV_per_atom": 72}, "notes_on_the_results": {"notes": ["By their coarse meshes of k-points, the list's energies can be several meV off.", "The crystal's relaxation began in space group R-3 with 10 atoms in the primitive cell, and didn't keep that symmetry.", "Another structure of this formula, one built by analogy with a form of TiGeS₃, in space group Pnma, lies 62 meV per atom below the crystal.", "The magnetic order is undecided, since the states that were compared may fill their orbitals differently. The values are for the one that ends lowest. Spins are parallel out to 3.83 Å, and opposed in all of the Ti–Ti pairs at 3.86 Å. The spins form (011) layers 1.6 to 3.7 Å apart, two up and two down.", "This is the lowest state found from 19 collinear starts. The list's distances and energies, per Ti, are from rougher runs with fewer k-points, on the structure to which parallel spins first relaxed. With the two compared states relaxed and with the full k-points, this state lies 43 meV per Ti below parallel spins. The list leaves out further states, from −14.7 up.", "The starting structure's symmetry leaves electrons in a partly filled degenerate level, which this order's lower symmetry splits. Parallel spins weren't found with it split alike, so the difference between the two isn't a coupling of spins alone.", "Calculated moments can open a gap as narrow as this crystal's in one that is really a metal, as r²SCAN's do in TaSe₂, though a real gap may also be wider."]}}